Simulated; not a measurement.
{"formula": "V6C2N", "space_group": "P-31m", "property": "relaxed structure and formation energy", "method": {"name": "r²SCAN", "program": "dft", "known_error": "On alloys and other crystals with few anions or none in our tests, it missed measured formation enthalpies by 0.05 eV per atom and volumes by 1.5% on average. Its competing phases and elements may have used any of our builds. Put on one zero, their energies agreed within 0.13 meV per atom in nine of ten, but about one magnetic run in fifty ended in another state."}, "notes": ["A learned potential took the relaxation's first steps, and DFT finished it. No distortion of lower symmetry was looked for, except any that an order of spins or orbitals brings, so the crystal may be unstable against one.", "The hull is built from a list of measured and predicted phases of these elements, in the same method. Most of those were relaxed by a learned potential and then loosely by DFT, which in a few left the potential's cell as it was.", "In our tests the cohesive energies of 22 transition metals missed by 0.4 eV per atom on average, and a compound carries its elements' errors in proportion.", "The states at the Fermi level are averaged over about 0.1 eV.", "The formation energy is relative to bcc V, graphite and N₂ molecules.", "Our list of phases has no other structure of this formula, so none was compared."], "values": {"formation_energy_eV_per_atom": -0.754, "energy_above_hull_meV_per_atom": 0, "cohesive_energy_eV_per_atom": 6.09, "band_gap_eV": 0.0, "states_at_fermi_level_per_eV_per_atom": 0.46, "unenhanced_sommerfeld_coefficient_mJ_per_K2_per_mol_of_atoms": 1.09, "density_g_per_cm3": 5.98, "volume_Å3_per_atom": 10.61, "magnetic_order": "none", "dimensions_of_bonding": 3, "is_polar": false, "nearest_neighbours_Å": {"V–N": 2.0, "V–C": 2.01}, "neighbours": {"V": "1 N at 2.00 Å, 2 C at 2.01 Å and 12 V at 2.68 to 2.92 Å", "C": "6 V at 2.01 Å [CV₆ octahedron]", "N": "6 V at 2.00 Å [NV₆ octahedron, angles 86 to 94°]"}, "lowest_mixture_of_other_formulas": [{"formula": "V4CN", "space_group": "P2_1/c", "share_of_atoms": 0.667, "formation_energy_eV_per_atom": -0.842, "structure_is_by_analogy": true}, {"formula": "V2C", "space_group": "Pnma", "share_of_atoms": 0.333, "formation_energy_eV_per_atom": -0.572, "structure_is_by_analogy": true}], "energy_above_that_mixture_meV_per_atom": -2}, "structure": {"cell": {"a": 4.961, "c": 4.477}, "sites": [["V", "6k", 0.3403, 0, 0.2589], ["C", "2c", "1/3", "2/3", 0], ["N", "1b", 0, 0, 0.5]], "relaxed_in": "r²SCAN", "before_relaxation": {"source": "a calculated one, made by putting other elements into a structure from the Materials Project or the Crystallography Open Database and relaxing it with the learned potential PET-OMat", "space_group": "P-31m", "cell": {"a": 4.996, "c": 4.505}, "sites": [["V", "6k", 0.3375, 0, 0.2568], ["C", "2c", "1/3", "2/3", 0], ["N", "1b", 0, 0, 0.5]]}}, "notes_on_the_results": {"notes": ["Through its 2 C and 1 N, V shares an edge with 1 V, and corners with 13 V (V–N/C–V 86 to 180°).", "The V₂C in the mixture lies 9 meV per atom below a measured form, which is in space group Pbcn (COD 1533881).", "No lower state came from starting with parallel or opposed spins."]}, "run_times": {"relaxation_and_ground_state": ["The learned potential PET-OMat, first guess at the structure, which DFT may not use (9 atoms): 7 s on 4 vCPUs (AMD EPYC).", "r²SCAN single point, 6 runs (9 atoms): from 7 s (392 k-points, light settings) to 15 s (392 k-points, spin-polarised, light settings) on 4 vCPUs (AMD EPYC), summing to 66 s.", "r²SCAN single point, 4 runs (spin-polarised, light settings): from 7 s (18 atoms, 196 k-points) to 12 s (9 atoms, 392 k-points) on 16 vCPUs (AMD EPYC), summing to 36 s.", "r²SCAN relaxation (9 atoms, 576 k-points, 7 steps): 11 s on 16 vCPUs (AMD EPYC).", "r²SCAN single point with band energies (9 atoms, 576 k-points, bands at 284 k-points): 7 s on 16 vCPUs (AMD EPYC).", "Together these used 19 vCPU-minutes."]}}